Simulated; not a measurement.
{"material": "GaN with P on 4.17% of the anion sites, stress-free", "wanted": "its permittivity, stiffness and piezoelectric constants", "series": ["Wurtzites with 2 P on anion sites, in a cell of 48 formula units, stress-free: the host changes", "GaN with n P on anion sites, in a cell of 48 formula units, stress-free: the number n changes"], "method": "Plane-wave PAW DFT in our DFT code, at 0 K, in a neutral periodic cell of 48 formula units, Ga48P2N46, with a smooth cutoff centred at 570 eV (510 in HSE06). Structures were searched with the learned potential PET-MAD, and relaxed on the forces of r²SCAN+rVV10. Vacancies and guest anions are on the lowest sites that a search of the stress-free phase found. The cell's a and c are relaxed, and it keeps its hexagonal shape. Values in r²SCAN, PBEsol, LDA and HSE06 are each relaxed again in that functional, on its own lattice. Gaps are between the last filled and the first empty level on four k-points that include Γ, after a search for lower electronic states. Optical permittivities and Born charges are by perturbation theory, on k-points that our DFT code refines. The ions' harmonic response, the stiffness and the Berry phases are by finite differences on a shifted 2×2×2 k-mesh, and in HSE06 on those four points.", "definitions": "Permittivities are relative and at fixed strain, stiffnesses are at fixed field, and piezoelectric constants are the proper ones. All are those of one domain, with no part from moving walls, hopping defects or a change of phase. Axis 3 is c, from a cation to the anion that it bonds along c, and the tensors are averaged about it. d33f = e33/C33 and e31f = e31 − e33·C13/C33 are a clamped film's, kt² = e33²/(e33² + ε₀·ε33·C33), and the sound speed is the longitudinal one at open circuit. The effective polar frequency is that at which one vibration with all the Born charges' strength would give the ions' part of the permittivity. The shifts are means along axis 3, for a field or a strain along it, and linearity is tested only there. Coordinations are Hoppe's effective ones.", "known_errors": ["Mean errors of r²SCAN+rVV10 against measurements at room temperature, with marks that were set beforehand: undoped wurtzites' stiffness, 5% on 15 values (mark 10%); undoped wurtzites' piezoelectric constants, 17% on 6 values (mark 20%); undoped wurtzites' static permittivity, 8% on 5 values (mark 15%); d33 in wurtzite alloys other than AlScN, 57% on 4 values (mark 30%), which misses; their gain in d33, 37% on 6 changes with doping (mark 50%); wurtzites' optical permittivity, 12% on 11 values (mark 10%) and 37% on 5 changes with doping (mark 50%), which misses.", "For GaN alone, the sizes were off by these amounts: static permittivity +0 to +1% (2 values); stiffness −2 to +5% (5 values); optical permittivity +1% (1 value).", "Most alloys' measured values are films' or resonators', and laboratories differ by up to about half, so that error may not all be the method's. Strained films, GaN's piezoelectric constants and hosts other than AlN, GaN and ZnO weren't checked against measurements.", "Against denser k-meshes, in three alloys, the semilocal permittivities, stiffnesses and e33 moved by 0.2% at most, and the shears' e by under 2%.", "In 8 polar cells VASP, along our DFT code's patterns of shifts, differed on average by 12.6% in the ions' part of ε33, 1.2% in e33 and 0.3% in C33.", "In 12 nitride alloys, the standard deviation between two or three quasi-random arrangements was 0 to 8% in e33, 1 to 12% in d33f and 0 to 5% in ε33."], "phases": {"wurtzite": {"static_permittivity_33": {"r²SCAN+rVV10": 11.01, "r²SCAN": 11.09, "PBEsol": 11.75, "LDA": 11.26, "HSE06": 10.72}, "static_permittivity_11": {"r²SCAN+rVV10": 9.87, "r²SCAN": 9.93, "PBEsol": 10.49, "LDA": 10.08, "HSE06": 9.56}, "optical_permittivity_33": {"r²SCAN+rVV10": 5.85, "r²SCAN": 5.84, "PBEsol": 6.4, "LDA": 6.18, "HSE06": 5.5}, "optical_permittivity_11": {"r²SCAN+rVV10": 5.62, "r²SCAN": 5.61, "PBEsol": 6.13, "LDA": 5.93, "HSE06": 5.3}, "e33_C_per_m2": {"r²SCAN+rVV10": 0.76, "r²SCAN": 0.69, "PBEsol": 0.72, "LDA": 0.78, "HSE06": 0.73}, "e31_C_per_m2": {"r²SCAN+rVV10": -0.4, "r²SCAN": -0.36, "PBEsol": -0.39, "LDA": -0.42, "HSE06": -0.37}, "e15_C_per_m2": {"r²SCAN+rVV10": -0.28, "r²SCAN": -0.25, "PBEsol": -0.27, "LDA": -0.29, "HSE06": -0.27}, "d33_pm_per_V": {"r²SCAN+rVV10": 2.6, "r²SCAN": 2.4, "PBEsol": 2.6, "LDA": 2.7, "HSE06": 2.5}, "d31_pm_per_V": {"r²SCAN+rVV10": -1.3, "r²SCAN": -1.2, "PBEsol": -1.4, "LDA": -1.4, "HSE06": -1.3}, "d15_pm_per_V": {"r²SCAN+rVV10": -3.0, "r²SCAN": -2.7, "PBEsol": -3.0, "LDA": -3.2, "HSE06": -2.8}, "d33f_pm_per_V": {"r²SCAN+rVV10": 1.95, "r²SCAN": 1.8, "PBEsol": 1.97, "LDA": 1.99, "HSE06": 1.9}, "e31f_C_per_m2": {"r²SCAN+rVV10": -0.58, "r²SCAN": -0.53, "PBEsol": -0.56, "LDA": -0.61, "HSE06": -0.55}, "thickness_coupling_kt2_percent": {"r²SCAN+rVV10": 1.5, "r²SCAN": 1.2, "PBEsol": 1.3, "LDA": 1.5, "HSE06": 1.4}, "C33_GPa": {"r²SCAN+rVV10": 389, "r²SCAN": 384, "PBEsol": 367, "LDA": 393, "HSE06": 387}, "C11_GPa": {"r²SCAN+rVV10": 349, "r²SCAN": 346, "PBEsol": 329, "LDA": 350, "HSE06": 351}, "C12_GPa": {"r²SCAN+rVV10": 131, "r²SCAN": 126, "PBEsol": 123, "LDA": 133, "HSE06": 128}, "C13_GPa": {"r²SCAN+rVV10": 94, "r²SCAN": 90, "PBEsol": 89, "LDA": 96, "HSE06": 92}, "C44_GPa": {"r²SCAN+rVV10": 93, "r²SCAN": 94, "PBEsol": 87, "LDA": 92, "HSE06": 96}, "sound_speed_along_c_km_per_s": {"r²SCAN+rVV10": 8.08, "r²SCAN": 8.05, "PBEsol": 7.87, "LDA": 8.04, "HSE06": 8.08}, "gap_eV": {"r²SCAN+rVV10": 2.02, "r²SCAN": 2.01, "PBEsol": 1.54, "LDA": 1.75, "HSE06": 2.79}, "lattice_constants_A": {"r²SCAN+rVV10": [3.204, 5.22], "r²SCAN": [3.211, 5.231], "PBEsol": [3.21, 5.23], "LDA": [3.18, 5.185], "HSE06": [3.212, 5.224]}, "what_explains_them_in_r²SCAN+rVV10": {"c_over_a": 1.629, "mean_u": 0.3767, "least_and_most_buckling_of_a_column_A": [0.36, 0.69], "volume_per_cation_site_A3": 23.2, "density_g_per_cm3": 6.042, "by_element": {"Ga": {"coordination": 3.9, "bond_A": 1.955, "bader_charge_e": 1.64, "born_charge_11_33_e": [2.64, 2.79], "shift_against_N_pm_per_MV_per_cm": 0.24, "shift_against_N_pm_per_percent_of_strain": 0.83}, "N": {"coordination": 4.0, "bond_A": 1.951, "bader_charge_e": -1.66, "born_charge_11_33_e": [-2.68, -2.81]}, "P": {"coordination": 4.0, "bond_A": 2.232, "bader_charge_e": -1.14, "born_charge_11_33_e": [-1.57, -2.14], "shift_against_N_pm_per_MV_per_cm": 0.13, "shift_against_N_pm_per_percent_of_strain": -0.18}}, "vacancies'_and_guest_anions'_sites": [{"what": "P", "bonded_sites": ["Ga", "Ga", "Ga", "Ga"]}, {"what": "P", "bonded_sites": ["Ga", "Ga", "Ga", "Ga"]}], "effective_polar_frequency_11_33_per_cm": [546, 521], "ions'_part_of_the_permittivity_33": {"linear": 5.16, "between fields of ±1 MV/cm": 5.16}, "with_the_ions_clamped": {"e33_C_per_m2": -0.86, "C33_GPa": 450}, "ions'_part_of_e33_C_per_m2": {"linear": 1.62, "between strains of ±0.5%": 1.62}}}}, "changes": {"from": "GaN, stress-free", "the wurtzite phase's static permittivity along c": {"r²SCAN+rVV10": 0.47, "r²SCAN": 0.46, "PBEsol": 0.56, "LDA": 0.56, "HSE06": 0.44, "methods_agree_on_the_sign": "yes"}, "the wurtzite phase's e33, in C/m²": {"r²SCAN+rVV10": -0.03, "r²SCAN": -0.04, "PBEsol": -0.03, "LDA": -0.03, "HSE06": -0.04, "methods_agree_on_the_sign": "yes"}, "the wurtzite phase's d33 with its plane clamped, in pm/V": {"r²SCAN+rVV10": -0.01, "r²SCAN": -0.02, "PBEsol": 0.01, "LDA": 0.01, "HSE06": -0.02, "methods_agree_on_the_sign": "too close to tell"}, "the wurtzite phase's thickness coupling kt², in %": {"r²SCAN+rVV10": -0.1, "r²SCAN": -0.2, "PBEsol": -0.2, "LDA": -0.2, "HSE06": -0.2, "methods_agree_on_the_sign": "too close to tell"}, "the wurtzite phase's C33, in GPa": {"r²SCAN+rVV10": -15, "r²SCAN": -15, "PBEsol": -15, "LDA": -16, "HSE06": -14, "methods_agree_on_the_sign": "yes"}}, "r²SCAN+rVV10_structure_of_the_wurtzite_phase": {"cell_A": [[9.613, 0.0, 0.0], [0.0, 11.1, 0.0], [0.0, 0.0, 10.439]], "fractional_positions": {"Ga": "0.0013 0.0001 0.0014; 0.1667 0.2488 0.0013; 0.9994 0.1667 0.2511; 0.1667 0.4135 0.2512; 0.0013 0.0001 0.5014; 0.1667 0.2488 0.5013; 0.9994 0.1667 0.7511; 0.1667 0.4135 0.7512; 0.0016 0.4995 0.0012; 0.1667 0.7500 0.0012; 0.0042 0.6628 0.2515; 0.1667 0.9165 0.2517; 0.0016 0.4995 0.5012; 0.1667 0.7500 0.5012; 0.0042 0.6628 0.7515; 0.1667 0.9164 0.7517; 0.3320 0.0001 0.0014; 0.4985 0.2528 0.0013; 0.3339 0.1667 0.2511; 0.4973 0.4221 0.2513; 0.3320 0.0001 0.5014; 0.4985 0.2528 0.5013; 0.3339 0.1667 0.7511; 0.4973 0.4221 0.7513; 0.3317 0.4995 0.0012; 0.4984 0.7475 0.0012; 0.3291 0.6628 0.2515; 0.4786 0.9045 0.2522; 0.3317 0.4995 0.5012; 0.4984 0.7475 0.5012; 0.3291 0.6628 0.7515; 0.4786 0.9045 0.7522; 0.6667 0.0002 0.9677; 0.8348 0.2528 0.0013; 0.6667 0.1910 0.2523; 0.8360 0.4221 0.2513; 0.6667 0.0002 0.4677; 0.8348 0.2528 0.5013; 0.6667 0.1910 0.7523; 0.8360 0.4221 0.7513; 0.6667 0.5009 0.0011; 0.8349 0.7475 0.0012; 0.6667 0.6669 0.2512; 0.8547 0.9045 0.2522; 0.6667 0.5009 0.5011; 0.8349 0.7475 0.5012; 0.6667 0.6669 0.7512; 0.8547 0.9045 0.7522", "N": "0.0064 0.0008 0.1881; 0.1667 0.2482 0.1893; 0.9993 0.1665 0.4394; 0.1667 0.4148 0.4392; 0.0064 0.0008 0.6881; 0.1667 0.2482 0.6893; 0.9993 0.1665 0.9394; 0.1667 0.4148 0.9392; 0.0038 0.4992 0.1888; 0.1667 0.7503 0.1893; 0.0019 0.6653 0.4391; 0.1667 0.9162 0.4390; 0.0038 0.4992 0.6888; 0.1667 0.7503 0.6893; 0.0019 0.6653 0.9391; 0.1667 0.9162 0.9390; 0.3270 0.0008 0.1881; 0.4945 0.2582 0.1884; 0.3341 0.1665 0.4394; 0.4993 0.4192 0.4391; 0.3270 0.0008 0.6881; 0.4945 0.2582 0.6884; 0.3341 0.1665 0.9394; 0.4993 0.4192 0.9391; 0.3296 0.4992 0.1888; 0.4952 0.7417 0.1884; 0.3315 0.6653 0.4391; 0.4923 0.9120 0.4364; 0.3296 0.4992 0.6888; 0.4952 0.7417 0.6884; 0.3315 0.6653 0.9391; 0.4923 0.9120 0.9364; 0.8388 0.2582 0.1884; 0.6667 0.1757 0.4366; 0.8340 0.4192 0.4391; 0.8388 0.2582 0.6884; 0.6667 0.1757 0.9366; 0.8340 0.4192 0.9391; 0.6667 0.5009 0.1894; 0.8381 0.7417 0.1884; 0.6667 0.6674 0.4392; 0.8410 0.9120 0.4364; 0.6667 0.5009 0.6894; 0.8381 0.7417 0.6884; 0.6667 0.6674 0.9392; 0.8410 0.9120 0.9364", "P": "0.6667 0.0010 0.1832; 0.6667 0.0010 0.6832"}}, "run_times": ["one phase's search with PET-MAD, and its r²SCAN+rVV10 relaxations in our DFT code, 2 runs (96 atoms): 544 to 570 s each on 8 vCPUs (AMD EPYC, Intel Xeon).", "r²SCAN+rVV10 relaxations and responses to fields and strains, for 1 phase, in our DFT code (96 atoms): 4,611 s on 16 vCPUs (AMD EPYC).", "the phases relaxed again in r²SCAN, in our DFT code, with steps from PET-MAD (96 atoms): 29 s on 8 vCPUs (AMD EPYC).", "r²SCAN relaxations and responses to fields and strains, for 1 phase, in our DFT code (96 atoms): 3,297 s on 16 vCPUs (AMD EPYC).", "the phases relaxed again in PBEsol, in our DFT code, with steps from PET-MAD (96 atoms): 24 s on 8 vCPUs (AMD EPYC).", "PBEsol relaxations and responses to fields and strains, for 1 phase, in our DFT code (96 atoms): 3,311 s on 16 vCPUs (Intel Xeon).", "the phases relaxed again in LDA, in our DFT code, with steps from PET-MAD (96 atoms): 101 s on 8 vCPUs (Intel Xeon).", "LDA relaxations and responses to fields and strains, for 1 phase, in our DFT code (96 atoms): 3,992 s on 16 vCPUs (AMD EPYC).", "HSE06 relaxations and responses to fields and strains, for 1 phase, in our DFT code (96 atoms): 9,196 s on 16 vCPUs (AMD EPYC)."]}